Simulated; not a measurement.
{"formula": "SbOF3", "space_group": "P2_1/c", "property": "effective masses", "method": {"name": "r²SCAN+rVV10 without spin–orbit coupling or phonons, as the bare bands' conductivity masses, averaged over each edge's carriers at 300 K", "program": "The DFT code and BoltzTraP2 26.3.1", "known_error": "We have no test on bands as narrow as its holes', whose masses depend strongly on the functional, and whose real carriers often hop as small polarons, while in our tests the electrons' masses of 12 semiconductors were 8% off HSE06's."}, "notes": ["The layers lie in the bc plane.", "A carrier's mass is the harmonic mean over directions.", "The distance to the next band is the least at one k-point, among the states within 0.1 eV of the edge.", "Values are capped at 50 mₑ. A heavier mass is only rough, and the interpolation's noise can make it far too light.", "Coordinates of k are in the reciprocal axes of the conventional cell.", "The remaining notes are on the crystal's structure and ground state.", "The gap of a halide in r²SCAN+rVV10 is typically 25 to 35% too narrow, by our tests."], "caution": "Some of these results are doubtful; see the notes after them.", "values": {"electron_mass_mₑ": 0.64, "electron_masses_by_direction_mₑ": {"at 4° from c": 0.52, "along b": 0.68, "at 4° from the normal to the bc plane": 0.75}, "electron_mass_within_layers_mₑ": 0.59, "electron_density_of_states_mass_mₑ": 0.63, "effective_density_of_conduction_states_at_300_K_per_cm3": 1.3e+19, "conduction_bottom_at": "Γ", "distance_to_the_next_conduction_band_eV": 1.58, "hole_mass_mₑ": 25, "hole_masses_by_direction_mₑ": {"along b": 12, "at 11° from the normal to the bc plane": 40, "at 11° from c": "over 50"}, "hole_mass_within_layers_mₑ": 21, "hole_density_of_states_mass_mₑ": 26, "effective_density_of_valence_states_at_300_K_per_cm3": 3.3e+21, "valence_top_at": "near k = (0.03, 0.45, −0.05)", "distance_to_the_next_valence_band_eV": 0.0}, "structure": {"cell": {"a": 7.83, "b": 4.695, "c": 10.001, "beta": 133.47}, "sites": [["Sb", "4e", 0.1522, 0.0183, 0.4643], ["O", "4e", 0.1176, 0.7159, 0.1052], ["F", "4e", 0.0993, 0.2492, 0.769], ["F", "4e", 0.3572, 0.7094, 0.9784], ["F", "4e", 0.3812, 0.219, 0.1371]], "relaxed_in": "r²SCAN+rVV10", "starting_structure": "a calculated one from the Alexandria database"}, "ground_state": {"method": "r²SCAN+rVV10", "program": "dft", "energy_above_hull_meV_per_atom": 59, "magnetic_order": "none"}, "notes_on_the_results": {"notes": ["The valence band comes within 0.02 eV of its top at Γ too.", "Holes, whose edge lies at a point near k = (0.03, 0.45, −0.05): 12.4 mₑ along b, 39.9 at 11° from the normal to the bc plane and 62 at 11° from c, with a harmonic mean of 24.7. Within the layers the mass runs from 12.4 mₑ along b to 61 along c, with a harmonic mean of 20.7, or 19.9 with the heavier counted as 50. Their band comes within 0.02 eV of that edge at Γ, where the gap counts as direct. Their density-of-states mass, with all bands and valleys, is 25.8 mₑ. At the edge's own wavevector, the next band lies 0.02 eV lower. Among the states within 0.1 eV of the edge, that vertical distance falls to zero.", "A check of the slopes at some points suggests that the interpolation makes the holes about 10% too heavy.", "The remaining notes are on the crystal's structure and ground state.", "The crystal's relaxation moved far from the starting structure.", "Another structure of this formula, one built by analogy with a form of IOF₃, in space group P2_12_12_1, whose strongest bonds, judged by their lengths, form a three-dimensional network, lies 54 meV per atom below the crystal."]}, "run_times": {"this_property": ["r²SCAN+rVV10 single point with band energies, 5 runs (20 atoms, 36 k-points): from 8 s (bands at 170 k-points) to 41 s (bands at 320 k-points) on 16 vCPUs, summing to 1.9 min.", "r²SCAN+rVV10 single point with band energies (20 atoms, 36 k-points, bands at 1 k-point): 11 s on 4 vCPUs (Intel Xeon).", "BoltzTraP2, band interpolation and Boltzmann transport (20 atoms, 6 bands, 476 irreducible k-points): 4 s on 4 vCPUs (AMD EPYC).", "Together these used 32 vCPU-minutes."]}}